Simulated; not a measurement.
{"formula": "NaTlBr4", "space_group": "Cmcm", "property": "effective masses", "method": {"name": "r²SCAN+rVV10 without spin–orbit coupling or phonons, as the bare bands' conductivity masses, averaged over each edge's carriers at 300 K", "program": "The DFT code and BoltzTraP2 26.3.1", "known_error": "In our tests against HSE06 with spin–orbit coupling, r²SCAN's mean masses were 8% off for the electrons of 12 semiconductors and 13% off for the holes of nine, which were mostly too light."}, "notes": ["A carrier's mass is the harmonic mean over directions.", "The distance to the next band is the least at one k-point, among the states within 0.1 eV of the edge.", "Spin–orbit coupling on its heavy atoms can change the masses markedly.", "The remaining notes are on the crystal's structure and ground state.", "The gap of a halide in r²SCAN+rVV10 is typically 25 to 35% too narrow, by our tests."], "values": {"electron_mass_mₑ": 0.58, "electron_masses_by_direction_mₑ": {"along c": 0.41, "along a": 0.63, "along b": 0.87}, "electron_density_of_states_mass_mₑ": 0.57, "effective_density_of_conduction_states_at_300_K_per_cm3": 1.1e+19, "conduction_bottom_at": "Γ", "distance_to_the_next_conduction_band_eV": 0.18, "hole_mass_mₑ": 1.7, "hole_masses_by_direction_mₑ": {"along a": 0.69, "along b": 3.4, "along c": 20}, "hole_density_of_states_mass_mₑ": 3.3, "effective_density_of_valence_states_at_300_K_per_cm3": 1.5e+20, "valence_top_at": "Γ", "distance_to_the_next_valence_band_eV": 0.0}, "structure": {"cell": {"a": 7.995, "b": 11.542, "c": 8.49}, "sites": [["Na", "4a", 0, 0, 0], ["Tl", "4c", 0, 0.358, 0.25], ["Br", "8f", 0, 0.2517, 0.5153], ["Br", "8g", 0.249, 0.0068, 0.25]], "relaxed_in": "r²SCAN+rVV10", "starting_structure": "a calculated one from the Alexandria database"}, "ground_state": {"method": "r²SCAN+rVV10", "program": "dft", "energy_above_hull_meV_per_atom": 25, "magnetic_order": "none"}, "notes_on_the_results": {"notes": ["The remaining notes are on the crystal's structure and ground state.", "The crystal's relaxation began in space group C222_1 with 12 atoms in the primitive cell, and ended within 0.03 Å of the higher symmetry of space group Cmcm.", "Another structure of this formula, one built by analogy with a form of NaInBr₄, in space group P2_12_12_1, lies 10 meV per atom below the crystal."]}, "run_times": {"this_property": ["r²SCAN+rVV10 single point with band energies, 6 runs (12 atoms, 36 k-points): from 7 s (bands at 32 k-points) to 36 s (bands at 320 k-points) on 16 vCPUs, summing to 2.0 min.", "BoltzTraP2, band interpolation and Boltzmann transport (12 atoms, 8 bands, 503 irreducible k-points): 12 s on 4 vCPUs (AMD EPYC).", "Together these used 33 vCPU-minutes."]}}